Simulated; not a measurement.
{"formula": "BaLa2TiO5", "space_group": "Immm", "property": "band gap", "method": {"name": "HSE06, without phonons or spin–orbit coupling", "program": "dft", "known_error": "In our tests on seven magnetic oxides of Ti or V, HSE06's gap was 0.9 to 2.2 eV wider than the measured one."}, "notes": ["Whether the gap is direct is judged in the zone of the magnetic cell, which is twice as large as the crystal's primitive cell and folds its bands.", "HSE06 can hold up moments and open a false gap in a compound that is really a metal, as many with one d electron or a mixed valence are.", "The remaining notes are on the crystal's structure and ground state.", "r²SCAN+U can choose the wrong magnetic order, or give one to a crystal that really has none.", "A U can give moments to a compound with one d electron that really has none, as it does the metal SrVO₃, and VO₂, whose ions really pair."], "caution": "The crystal's structure or ground state is in some doubt; see the notes after the results.", "values": {"band_gap_eV": 0.08, "gap_type": "indirect", "least_direct_gap_eV": 0.13, "sizes_of_the_largest_moments_within_atomic_spheres_μB": {"Ti": 0.6}}, "structure": {"cell": {"a": 4.016, "b": 6.085, "c": 11.538}, "sites": [["Ba", "2a", 0, 0, 0], ["La", "4j", 0.5, 0, 0.2878], ["Ti", "2c", 0.5, 0.5, 0], ["O", "2d", 0.5, 0, 0.5], ["O", "8l", 0, 0.2321, 0.3679]], "relaxed_in": "r²SCAN+U (U = 1.4 eV on Ti)", "starting_structure": "a calculated one from the Open Quantum Materials Database"}, "ground_state": {"method": "r²SCAN+U", "program": "dft", "energy_above_hull_meV_per_atom": 42, "band_gap_eV": 0.0, "magnetic_order": "antiferromagnetic"}, "notes_on_the_results": {"notes": ["The remaining notes are on the crystal's structure and ground state.", "The lowest calculated mixture of competing phases rests on the fitted energy of Ti, with which that metal's compounds are usually off by 0.1 eV for each of its atoms, and seldom by over 0.3. Alloys and other metal-rich compounds of Ti are left out in r²SCAN+U, and one of them might lower the mixture.", "The crystal comes out as a metal with its U, which suits insulators: a U favours moments, and an order of charges or orbitals that would open a gap can be missed."]}, "run_times": {"this_property": ["HSE06 single point with band energies, 3 runs (18 atoms, 63 k-points, spin-polarised): from 52 s to 72 s (both of those: bands at 5 k-points) on 16 vCPUs (AMD EPYC), summing to 3.3 min.", "HSE06 single point with band energies (18 atoms, 63 k-points, bands at 7 k-points, spin-polarised): 52 s on 32 vCPUs (AMD EPYC).", "PBEsol+U single point, 2 runs (18 atoms, 8 k-points, spin-polarised): 9 to 10 s each on 4 vCPUs (AMD EPYC).", "PBEsol+U search for the lowest filling of the orbitals (18 atoms, 8 k-points, spin-polarised, light settings): 39 s on 4 vCPUs (AMD EPYC).", "Together these used 84 vCPU-minutes."]}}